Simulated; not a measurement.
{"formula": "AgInTe2", "space_group": "I-42d", "property": "vacancy", "of": {"defect": "Ag vacancy", "charge": 0}, "method": {"name": "r²SCAN+rVV10 supercell, relaxed in a fixed cell", "program": "dft", "known_error": "In 25 pure metals the vacancy's energy was 0.3 eV from the measured one on average and up to 1.1 eV off, and five vacancies other than O's in compounds with a gap were 0.2 to 1.1 eV too low; no alloy or metallic compound was checked, and of magnetic compounds only two oxides, whose O vacancies were 0.3 and 0.9 eV too high."}, "notes": ["It is in a supercell of 64 atoms that repeats every 13.0 Å.", "In the compound the chemical potential of Ag is at most its element's, and wherever it is lower, the vacancy costs less by as much.", "This functional tends to spread holes that may really be localised, with a distortion and a deep level, and no starting structure was made to localise a single one.", "Only the neutral defect was calculated, though in a crystal with a gap a charged one may cost less.", "The values leave out spin–orbit coupling.", "The remaining notes are on the crystal's structure and ground state.", "r²SCAN+rVV10 puts Cu's and Ag's filled d levels too high, so such a compound's gap is typically 0.6 to 1.1 eV too narrow, and can close.", "With spin–orbit coupling a gap in r²SCAN+rVV10 is usually too narrow, so it needn't be nearer the real one than the gap without."], "caution": "Some of these results are doubtful; see the notes after them.", "values": {"formation_energy_with_its_atom_put_in_its_element_eV": 0.43, "the_same_with_no_atom_moved_eV": 0.77, "element_as": "fcc Ag (space group Fm-3m)", "change_of_net_moment_muB": null}, "structure": {"cell": {"a": 6.476, "c": 12.758}, "sites": [["Ag", "4a", 0, 0, 0], ["In", "4b", 0, 0, 0.5], ["Te", "8d", 0.2457, 0.25, 0.125]], "relaxed_in": "r²SCAN+rVV10", "starting_structure": "a measured one from the Crystallography Open Database"}, "ground_state": {"method": "r²SCAN+rVV10", "program": "dft", "energy_above_hull_meV_per_atom": 0, "magnetic_order": "none"}, "notes_on_the_results": {"notes": ["Relaxing moves the nearest atoms: 4 Te by 0.26 Å inwards.", "It has no moment in this cell, where both spins share an odd number of electrons equally, though a lone vacancy would have at least one unpaired. The crystal's gap in r²SCAN+rVV10 is 0.56 eV, and the vacancy leaves 1.0 holes in the valence band or near it. Electrons or holes crowd the band of so small a cell, and an estimate of that, 0.16 eV, has been taken off the energy. Even so, the vacancy's energy can lie 0.5 eV from a lone one's.", "A learned potential (PET-OMat) gave DFT its first guess, and found no other low minimum by pushing the atoms around this vacancy."]}, "run_times": {"this_property": ["The learned potential PET-OMat, relaxations of a supercell with a vacancy (63 atoms, 1 defect position): 40 s on 16 vCPUs (AMD EPYC).", "r²SCAN+rVV10 relaxation in a fixed cell, 2 runs (9 k-points): 46 s (64 atoms, 4 steps) and 64 s (63 atoms, 5 steps) on 16 vCPUs (AMD EPYC).", "r²SCAN+rVV10 single point, 4 runs (63 atoms): from 31 s (9 k-points) to 65 s (9 k-points, spin-polarised) on 16 vCPUs (AMD EPYC), summing to 3.3 min.", "r²SCAN+rVV10 single point (8 atoms, 72 k-points): 11 s on 4 vCPUs (AMD EPYC).", "Together these used 94 vCPU-minutes.", "Its runs, timed or not, include those on the perfect crystal, but not any shared ones behind its element's energy."]}}